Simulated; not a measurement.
{"formula": "Ti12CoAl3", "space_group": "P4/mmm", "property": "electric field gradients and quadrupole couplings", "method": {"name": "r²SCAN", "program": "dft", "known_error": "In our tests on 74 crystals, none a known magnet or with a U, 83 quadrupole couplings lay typically 10% from the measured ones, but small ones can be far off, and in four salts with nearly degenerate d orbitals Fe's Mössbauer splittings were mostly 1.6 to 3 times too large."}, "notes": ["The gradients are for atoms at rest. Vzz is the tensor's principal value of largest size. A coupling is the size of eQVzz/h, for the isotope's tabulated quadrupole moment Q (Stone, IAEA, INDC(NDS)-0833, 2021). A site's number counts its element's sites in the structure's order.", "The remaining notes are on the crystal's structure and ground state.", "r²SCAN puts the magnetic metals Cr, Fe and Co too low in energy beside many of their compounds, so one that has been made can seem unstable, most of all where that element is among its competing phases.", "r²SCAN can give a metal moments that are too large, or that the real one lacks, and can choose the wrong order."], "caution": "Some of these results are doubtful; see the notes after them.", "structure": {"cell": {"a": 4.066, "c": 15.71}, "sites": [["Ti", "1a", 0, 0, 0], ["Ti", "1b", 0, 0, 0.5], ["Ti", "2g", 0, 0, 0.243], ["Ti", "4i", 0, 0.5, 0.1166], ["Ti", "4i", 0, 0.5, 0.3725], ["Co", "1c", 0.5, 0.5, 0], ["Al", "1d", 0.5, 0.5, 0.5], ["Al", "2h", 0.5, 0.5, 0.2433]], "relaxed_in": "r²SCAN", "starting_structure": "a calculated one from the Alexandria database"}, "values": {"sites": {"Ti1": {"Vzz_1e21_V_per_m2": 1.49, "asymmetry": 0.13, "isotope": "49Ti", "quadrupole_coupling_size_MHz": 8.9, "highest_NQR_line_MHz": 1.9}, "Ti2": {"Vzz_1e21_V_per_m2": -1.91, "asymmetry": 0.0, "isotope": "49Ti", "quadrupole_coupling_size_MHz": 11.4, "highest_NQR_line_MHz": 2.44}, "Ti3": {"Vzz_1e21_V_per_m2": -2.17, "asymmetry": 0.04, "isotope": "49Ti", "quadrupole_coupling_size_MHz": 13.0, "highest_NQR_line_MHz": 2.78}, "Ti4": {"Vzz_1e21_V_per_m2": -0.68, "asymmetry": 0.19, "isotope": "49Ti", "quadrupole_coupling_size_MHz": 4.05, "highest_NQR_line_MHz": 0.864}, "Ti5": {"Vzz_1e21_V_per_m2": -1.79, "asymmetry": 0.12, "isotope": "49Ti", "quadrupole_coupling_size_MHz": 10.7, "highest_NQR_line_MHz": 2.29}, "Co": {"Vzz_1e21_V_per_m2": 1.77, "asymmetry": 0.0, "isotope": "59Co", "quadrupole_coupling_size_MHz": 18.0, "highest_NQR_line_MHz": 3.86}, "Al1": {"Vzz_1e21_V_per_m2": -0.08, "asymmetry": 0.0, "Vzz_axis": "along c", "isotope": "27Al", "quadrupole_coupling_size_MHz": 0.273, "highest_NQR_line_MHz": 0.082}, "Al2": {"Vzz_1e21_V_per_m2": 0.25, "asymmetry": 0.0, "Vzz_axis": "along c", "isotope": "27Al", "quadrupole_coupling_size_MHz": 0.897, "highest_NQR_line_MHz": 0.269}}}, "ground_state": {"method": "r²SCAN", "program": "dft", "energy_above_hull_meV_per_atom": 88, "magnetic_order": "antiferromagnetic", "kind_of_order_is_decided_in_this_method": false}, "notes_on_the_results": {"notes": ["By Löwdin's projections, Al1's p orbital along the axis of Vzz holds 0.93 electrons, and the two across it 0.93 each on average; Al2's p orbital along the axis of Vzz holds 0.95 electrons, and the two across it 0.95 each on average. These counts move charge from anions to cations, so they compare only between sites with like neighbours, and to about 0.03 electron. In our tests an imbalance of under 0.2 electron followed the gradient poorly.", "At Ti1, Ti2, Ti3, Ti4, Ti5 and Co, a coarser mesh of k-points may change the gradient by up to a quarter, or by 0.04 × 10²¹ V/m² where it is small.", "The gradients are those of the magnetic state, whose order, uneven filling of the orbitals or slight distortion can give a site a gradient or an asymmetry that the structure's symmetry forbids. Where it makes a site's atoms differ, the largest is given. Vzz runs from +0.18 to +0.25 at Al2 and from +0.58 to +1.77 at Co. An NQR line leaves out the hyperfine field of that order, which would split it.", "The remaining notes are on the crystal's structure and ground state.", "The magnetic order is undecided, since the lowest states are too close to rank with confidence."]}, "run_times": {"this_property": ["r²SCAN single point with electric field gradients, 2 runs (64 atoms, spin-polarised): 10 min (98 k-points) and 13 min (50 k-points) on 16 vCPUs.", "r²SCAN single point with electric field gradients (64 atoms, 50 k-points, spin-polarised): 19 min on 32 vCPUs (AMD EPYC).", "r²SCAN single point (64 atoms, 256 k-points, spin-polarised): 38 min on 16 vCPUs (AMD EPYC).", "Together these used 26 vCPU-hours."]}}